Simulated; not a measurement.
{"formula": "Li2WO3(TeO3)", "space_group": "P2_1/c", "property": "the gap, split-off energies, and Rashba and valley splittings of an insulator", "method": {"name": "a study of the band edges with spin–orbit coupling, starting from the crystal as relaxed in r²SCAN", "program": "dft", "settings": {"functional": "r2SCAN"}, "run_in": "r²SCAN with spin–orbit coupling", "as_run": ["The DFT code calculated the crystal again in r²SCAN with spin–orbit coupling, self-consistently and with no atom moved."], "in_general": "The DFT code finds the band edges self-consistently with spin–orbit coupling, on the ground state's structure. A Rashba or other linear coefficient is half the slope at which the spins' branches part, from where time reversal joins them. In r²SCAN, split-off energies lie typically 5% under the measurements in Carrier and Wei (arXiv:cond-mat/0403409). One giant Rashba splitting matches Sakano's photoemission (arXiv:1205.3005). The gaps are too narrow. The DFT code gives the levels and spins. Our own scripts take their differences and slopes, and take the crystal field out of a split-off energy by Hopfield's model."}, "notes": ["The DFT code calculated the crystal again in r²SCAN with spin–orbit coupling, self-consistently and with no atom moved.", "The crystal has an inversion, which with time reversal keeps every level twofold, so no band's spins are split."], "structure": {"cell": {"a": 5.39, "b": 12.977, "c": 8.507, "beta": 124.83}, "sites": [["Li", "4e", 0.0423, 0.0674, 0.2391], ["Li", "4e", 0.262, 0.1449, 0.0192], ["W", "4e", 0.4756, 0.0926, 0.7567], ["Te", "4e", 0.1805, 0.7041, 0.932], ["O", "4e", 0.1582, 0.0564, 0.7629], ["O", "4e", 0.1928, 0.6924, 0.7092], ["O", "4e", 0.2214, 0.2486, 0.6917], ["O", "4e", 0.3058, 0.0211, 0.1622], ["O", "4e", 0.314, 0.0928, 0.5087], ["O", "4e", 0.3299, 0.6569, 0.4678]], "relaxed_in": "r²SCAN", "starting_structure": "a measured one from the Crystallography Open Database"}, "values": {"band_gap_with_spin–orbit_coupling_in_r²SCAN_in_eV": 3.9, "split-off_energy_of_the_valence_edge_in_r²SCAN_in_eV": null, "spin_splitting_at_the_valence_edge_in_r²SCAN_in_meV": 0, "linear_coefficient_of_the_valence_edge's_spin_splitting_in_r²SCAN_in_eV_Å": 0, "share_of_Rashba's_pattern_in_the_valence_edge's_spins_in_r²SCAN_in_%": 0, "share_of_the_valence_edge's_spins_on_one_axis_in_r²SCAN_in_%": null, "overall_share_of_the_valence_edge's_spins_on_one_axis_in_r²SCAN_in_%": null, "split-off_energy_of_the_conduction_edge_in_r²SCAN_in_eV": null, "spin_splitting_at_the_conduction_edge_in_r²SCAN_in_meV": 0, "linear_coefficient_of_the_conduction_edge's_spin_splitting_in_r²SCAN_in_eV_Å": 0, "share_of_Rashba's_pattern_in_the_conduction_edge's_spins_in_r²SCAN_in_%": 0, "share_of_the_conduction_edge's_spins_on_one_axis_in_r²SCAN_in_%": null, "overall_share_of_the_conduction_edge's_spins_on_one_axis_in_r²SCAN_in_%": null, "valley_splitting_of_the_valence_edge_in_r²SCAN_in_meV": 0}, "notes_on_the_results": {"notes": ["Band gap with the coupling: 3.90 eV, indirect, from Γ to a point near k = (0.04, 0.17, −0.33), against 4.02 eV without it. At the valence edge's k-point the direct gap is only 27 meV wider. Here k is in the reciprocal axes of the conventional cell.", "Without the coupling, neither edge is a threefold level that lies clear of the other bands, so no split-off energy is given."]}, "run_times": {"this_calculation": ["r²SCAN+SOC single point with band energies (40 atoms, 20 k-points, with a search for the band edges over many further k-points): 73 s on 16 vCPUs (Intel Xeon)."]}}